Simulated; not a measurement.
{"formula": "MgZrNiZn", "space_group": "F-43m", "property": "orbital make-up of the electronic states", "method": {"name": "r²SCAN, with Löwdin's projections of the states", "program": "our DFT code", "known_error": "In our tests on 61 crystals, our DFT code and VASP agreed within 0.05 eV on a centre and 1 point on a share nine times in ten, but another choice of orbitals often changes a share by 10 to 60% of itself, and typically moves a centre by 0.1 eV, or by 0.3 for an early metal's d and 0.7 for a metal's p."}, "notes": ["Our DFT code projects the states on free atoms' orbitals, made orthogonal by Löwdin's method, and our own script averages over energy, so counts and shares are approximate.", "A shell's centre is the mean energy of the middle 80% of its filled states, over all its element's atoms, and its marks are the means around their 10% and 90% points. Its count includes its share of the bonds, so a formally empty shell has one too.", "In our tests against measurement (in arXiv:1505.05245 and arXiv:2007.11150), r²SCAN put the d states of Zn and Cd 1.6 to 3.2 eV too high.", "Energies are from the Fermi level, and states are counted down to −12 eV, or −17 for Zr 4d and Zn 3d. A shell may have gaps between its marks, so its centre is a mean and needn't be a level. Weight in a distant band can pull a mark far out, and the centre too.", "Densities of states are of both spins, and are converged to about 5%, except beside narrow peaks and in dips. Those at the Fermi level are averaged over about 0.1 eV, so beside a steep edge they take in its tail.", "The rest of the states lies in shells that aren't named, such as most elements' outer s, or in no orbital, as between the atoms. Most metals' empty p shells aren't projected on, so their neighbours' counts and shares take in part of that weight."], "values": {"filled_shells": {"Zr 4d": {"electrons_per_atom": 3.8, "centre_eV": -1.89, "lower_mark_eV": -4.5, "upper_mark_eV": -0.3}, "Ni 3d": {"electrons_per_atom": 8.9, "centre_eV": -1.69, "lower_mark_eV": -2.4, "upper_mark_eV": -0.8}, "Zn 3d": {"electrons_per_atom": 9.9, "centre_eV": -7.42, "lower_mark_eV": -7.5, "upper_mark_eV": -7.4}}, "states_at_the_fermi_level_per_eV_per_atom": 0.48, "mean_states_per_eV_per_atom_in_ranges_from_the_fermi_level": {"−1.5 to 0 eV": 0.77, "−0.3 to 0 eV": 0.74, "0 to 0.3 eV": 0.26, "0 to 1.5 eV": 0.33}, "shares_at_the_fermi_level_percent": {"Zr 4d": 52, "Ni 3d": 24, "Zn 3d": 1, "the rest": 23}, "states_at_the_fermi_level_per_eV_per_atom_of_its_element": {"Zr 4d": 1.01, "Ni 3d": 0.47, "Zn 3d": 0.019}}, "structure": {"cell": {"a": 6.355}, "sites": [["Mg", "4a", 0, 0, 0], ["Zr", "4b", 0.5, 0.5, 0.5], ["Ni", "4c", 0.25, 0.25, 0.25], ["Zn", "4d", 0.75, 0.75, 0.75]], "relaxed_in": "r²SCAN", "starting_structure": "a calculated one from the Open Quantum Materials Database"}, "ground_state": {"method": "r²SCAN", "program": "our DFT code", "energy_above_hull_meV_per_atom": 47, "magnetic_order": "none"}, "notes_on_the_results": {"notes": ["Within 1.5 eV of the Fermi level the density of states, per eV and atom and averaged over about 0.1 eV, is highest (2.18) at the lower end of that range. Within 1.5 eV of the Fermi level it is lowest (0.20) at +0.25 eV."]}, "run_times": {"this_property": ["Our DFT code, r²SCAN single point with density of states (4 atoms, 10×10×10 k-mesh, 18×18×18 k-mesh for the density of states): 18 s on 4 vCPUs (AMD EPYC)."]}}